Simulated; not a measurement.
{"formula": "Cs2HfI6", "space_group": "Fm-3m", "property": "electronic permittivity and Born charges", "method": {"name": "HSE06 perturbation theory, with the ions held, on the structure from r²SCAN+rVV10", "program": "dft", "known_error": "In our tests of HSE06 on 19 crystals without moments, the electronic permittivity was typically 2% from the measured one, and at worst 35% too low."}, "notes": ["The indices and the reflectance, at normal incidence, hold well below the gap and above the vibrations, and the polarisability is by Clausius and Mossotti's relation.", "Tensors have x along a and y in the plane of a and b, and a Born tensor is that of the atom at its site's listed position, with a row for each direction of the field.", "The structure's stability wasn't tested in HSE06.", "The values leave out spin–orbit coupling.", "The remaining notes are on the crystal's structure and ground state.", "The gap of a halide in r²SCAN+rVV10 is typically 25 to 35% too narrow, by our tests.", "With spin–orbit coupling a gap in r²SCAN+rVV10 is usually too narrow, so it needn't be nearer the real one than the gap without."], "caution": "Some of these results are doubtful; see the notes after them.", "values": {"electronic_permittivity": 3.92, "refractive_index": 1.98, "principal_refractive_indices": [1.98, 1.98, 1.98], "birefringence": 0.0, "reflectance_below_the_gap": 0.108, "electronic_polarisability_Å3_per_formula_unit": 45.7, "electronic_permittivity_tensor": [[3.92, 0, 0], [0, 3.92, 0], [0, 0, 3.92]], "born_charges_e": [{"site": "Cs", "mean": 1.38}, {"site": "Hf", "mean": 4.6}, {"site": "I", "mean": -1.23, "tensor": [[-2.1, 0, 0], [0, -0.79, 0], [0, 0, -0.79]]}]}, "structure": {"cell": {"a": 11.579}, "sites": [["Cs", "8c", 0.25, 0.25, 0.25], ["Hf", "4a", 0, 0, 0], ["I", "24e", 0.2456, 0, 0]], "relaxed_in": "r²SCAN+rVV10", "starting_structure": "a measured one from the Crystallography Open Database"}, "ground_state": {"method": "r²SCAN+rVV10", "program": "dft", "energy_above_hull_meV_per_atom": 0, "magnetic_order": "none"}, "notes_on_the_results": {"notes": ["Those differ slightly, which adds to the error of any difference between the runs, and can by itself fail a check.", "The field's first k-mesh was too coarse, so HSE06's response is from a finer one."]}, "run_times": {"this_property": ["HSE06 single point (9 atoms, 16 k-points): 15 s on 16 vCPUs (AMD EPYC).", "HSE06 DFPT permittivity and Born charges with their ground state (9 atoms, 16 k-points, 16-point k-mesh for the field's response in a reduced basis, 2×2×2 k-mesh for the exact exchange in that response): 17 min on 32 vCPUs (AMD EPYC).", "HSE06 DFPT permittivity and Born charges with their ground state (9 atoms, 4×4×4 k-mesh, further k-points of its own for the field's response): 71 s on 32 vCPUs (AMD EPYC).", "Together these used 9.8 vCPU-hours."]}}